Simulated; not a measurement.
{"formula": "K3Sm3HfS8", "space_group": "R-3m", "property": "Bader charges", "method": {"name": "r²SCAN+rVV10, with Bader's analysis of the density", "program": "our DFT code", "known_error": "In our tests on ten compounds of lanthanides with 4f in the core, our DFT code's charge on the lanthanide was 0.03 to 0.08 e higher than VASP's, and no other element's differed by more."}, "notes": ["Sites are numbered by element in the order of the structure's list, and are given only where an element's atoms differ by 0.05 e or more.", "A Bader charge is not an oxidation state: in a salt it's usually smaller, and in an alloy it also counts how the atoms share the space.", "Our own script averages the atoms' charges, and gives any maximum of the density on a bond between two like atoms of a non-metal or metalloid to those atoms.", "The values leave out spin–orbit coupling.", "The remaining notes are on the crystal's structure and ground state.", "Sm is calculated as trivalent, with its 4f electrons held in the core, so their moment and levels are left out. Its PAW file is pslibrary's, regenerated with an added f projector that was set by agreement with VASP.", "Sm's empty 4f level may really lie below the conduction band, and narrow the gap.", "The gap in r²SCAN+rVV10 is usually too narrow, unless a real 4f level lies inside it.", "The ground state's values with spin–orbit coupling are our DFT code's without it, plus the changes that VASP finds in r²SCAN, since our DFT code can't add it with our PAW files that hold 4f electrons in the core."], "structure": {"cell": {"a": 8.016, "c": 22.155}, "sites": [["K", "9d", 0.5, 0, 0.5], ["Sm", "9e", 0.5, 0, 0], ["Hf", "3a", 0, 0, 0], ["S", "6c", 0, 0, 0.2638], ["S", "18h", 0.1544, 0.8456, 0.0653]], "relaxed_in": "r²SCAN+rVV10", "starting_structure": "a calculated one from the Alexandria database"}, "values": {"mean_charges_e": {"K": 0.82, "Sm": 1.95, "Hf": 2.29, "S": -1.32}, "charges_of_unlike_sites_e": {"S1": -1.36, "S2": -1.31}, "mean_basin_volumes_Å3": {"K": 21.3, "Sm": 17.8, "Hf": 12.5, "S": 33.5}}, "ground_state": {"method": "r²SCAN+rVV10", "program": "our DFT code", "energy_above_hull_meV_per_atom": 16, "magnetic_order_without_4f_moments": "none"}, "notes_on_the_results": {"notes": ["The basins leave out 3% of the cell, where the density is under 0.001 electrons per bohr³."]}, "run_times": {"this_property": ["Our DFT code, r²SCAN+rVV10 single point with Bader charges (15 atoms, 100 k-points): 69 s on 4 vCPUs (Intel Xeon)."]}}